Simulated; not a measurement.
{"formula": "EuNi5P3", "space_group": "Cmcm", "property": "altermagnetism and spin splitting", "method": {"name": "r²SCAN", "program": "dft", "known_error": "Its classing of a given order agreed with a second analysis for all 137 antiferromagnets in our tests, so it is as sure as the calculated order and structure."}, "notes": ["These values belong to the calculated collinear order, which may well not be the real one, and another order would have others.", "The remaining notes are on the crystal's structure and ground state.", "r²SCAN puts Eu's filled 4f levels too high, which narrows the gap of a compound of divalent Eu or closes it, and its volume can be 5% too small. It also binds trivalent Eu too weakly, by about 0.6 eV for each Eu atom beyond its usual error, in our test against measurement.", "r²SCAN can choose the wrong magnetic order in a metal."], "caution": "The crystal's structure or ground state is in some doubt; see the notes after the results.", "structure": {"cell": {"a": 3.573, "b": 11.609, "c": 11.422}, "sites": [["Eu", "4c", 0, 0.1614, 0.25], ["Ni", "4a", 0, 0, 0], ["Ni", "8f", 0, 0.1981, 0.5684], ["Ni", "8f", 0, 0.4493, 0.1448], ["P", "4c", 0, 0.8833, 0.25], ["P", "8f", 0, 0.3815, 0.5398]], "relaxed_in": "r²SCAN", "starting_structure": "a calculated one from the Materials Project"}, "values": {"is_altermagnet": false, "largest_spin_moment_within_a_sphere_μB": 6.7}, "ground_state": {"method": "r²SCAN", "program": "dft", "energy_above_hull_meV_per_atom": 0, "magnetic_order": "antiferromagnetic", "kind_of_order_is_decided_in_this_method": false}, "notes_on_the_results": {"notes": ["In the calculated order, spins are parallel out to 3.57 Å, and opposed in all of the Eu–Eu pairs at 6.07 Å and in all at 6.33 Å. The real crystal's pattern can be another.", "It isn't an altermagnet, since a translation takes one spin's atoms to the other's, which makes the two spins' bands the same at every k-point. None of the orders that were searched is one.", "The remaining notes are on the crystal's structure and ground state.", "The magnetic order is undecided, since the lowest states are too close to rank with confidence."]}}